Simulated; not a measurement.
{"fragment": "SiHI3", "formula": "SiHI3", "face": "MnP-type RhSi(011)", "about": "Part of a network of reactions for the thermal atomic layer deposition of RhSi on itself. The slab was cut from the crystal at rev-vdW-DF2's lattice (a = 5.570, b = 3.107, c = 6.393 Å), and is 7.0 Å thick, with its lowest 50% of atoms held and Si outermost. In rev-vdW-DF2 it had the lowest surface energy of 38 endings of 9 low-index faces that aren't polar, each in its smallest cell, at chemical potentials midway between those of the film's equilibria with its two neighbouring solids. In rev-vdW-DF2's tests of this slab with Cl, CO and an adatom, a finer k-mesh than the energies' moved an energy of adsorption by up to 0.02 eV (1.2%), and more held layers by 0.05 eV (3.8%), where the percentages are of those energies' mean size. The film is taken to be this form of the crystal, though it may grow in another, or be amorphous.", "method": "Plane-wave PAW DFT. rev-vdW-DF2 made the structures and vibrations, from starts that learned potentials proposed, and r²SCAN+rVV10, optB88-vdW and RPBE are single points on those structures. optB88-vdW is close kin to rev-vdW-DF2, so their agreement shows little, and RPBE has no dispersion, so it binds large fragments too weakly. A star marks what is adsorbed. Each fragment is alone in its cell on a clean face, where a film that grows is crowded and rough. Energies are electronic, with no zero-point energy unless they say so. The slab is Rh48Si48, with its lowest 48 atoms held, in a cell of 1.58 nm² by 25 Å, with a dipole correction. Its k-mesh is 2×2 shifted for structures and 2×2 shifted for energies, which are extrapolated from a Gaussian smearing of 0.2 eV. Each energy had a search for lower electronic states. rev-vdW-DF2's also tested for a magnet, and the other methods have spin only where it found one. Free molecules and solids were relaxed in rev-vdW-DF2 too, in cells and meshes of their own, and each method has one cutoff for them and the slab. Atoms count as bonded within 1.22 times the sum of their covalent radii plus 0.1 Å, and hollows of different stacking aren't told apart. Wavenumbers are with the slab held still, so by the reduced mass the stretch of a bond to one of its atoms is too low, by up to about half where that atom is much the lighter.", "search": "The learned potential PET-MAD relaxed 112 starts, which were made by bringing the free molecule down onto the face, so a form that lies behind a barrier isn't among them. It then tried 64 changes to the lowest. Another learned potential relaxed 144 more starts. DFT relaxed 5 of the proposed structures.", "known_errors": ["Against 9 binding energies of H, O and small molecules on Ru, Rh and Ir, derived from measurements, the mean absolute error was 0.33 eV (29% of the mean size) in rev-vdW-DF2, 0.49 (43%) in r²SCAN+rVV10, 0.33 (29%) in optB88-vdW and 0.29 (25%) in RPBE. In rev-vdW-DF2, all of them were too strong. RPBE's error is mostly that of NH₃ and two alkanes, which it binds too weakly or not at all. In rev-vdW-DF2, 7 differences between them of over 0.2 eV (0.61 on average) were 25% off, and 100% had the right sign. So rev-vdW-DF2 missed our pass mark (0.2 eV and 25%, with differences under 50% off and 85% right in sign). Trends between faces are barely tested. No measured case had a halogen, a precursor or a large ligand, or was on Mo or a compound.", "A random 75 early fragments were searched again, about three times as hard and from another seed. In rev-vdW-DF2 that found a state over 0.1 eV lower (3% of a mean formation energy) in 6 of them, by at most 0.8 eV. The larger ones among them had had about 50 to 65 starts on PET-MAD, where later ones have 112."], "first_starts_that_became_something_else_on_PET-MAD": {"SiI3* + H*": 1}, "adsorption_energy_eV": {"reaction": "SiHI3(g) → SiHI3*", "rev-vdW-DF2": -0.88, "r²SCAN+rVV10": -0.93, "optB88-vdW": -0.97, "RPBE": 0.45, "range": "1.42 eV, 176% of their mean size (0.09 eV without RPBE)", "signs": "differ, but only by RPBE's"}, "formation_energy_eV": {"reaction": "3 HI(g) + SiH4(g) → SiHI3* + 3 H2(g)", "rev-vdW-DF2": -2.89, "r²SCAN+rVV10": -3.04, "optB88-vdW": -3.04, "RPBE": -1.36, "range": "1.68 eV, 65% of their mean size (0.15 eV without RPBE)", "signs": "agree"}, "desorption": {"about": "Whole, by detailed balance with an ideal gas, assuming that every collision sticks with no barrier, on 15 sites a nm². It may react sooner. The adsorbate's atoms vibrate harmonically on a rigid slab, with imaginary modes and those under 50 cm⁻¹ raised to that, which understates the entropy of what is loosely bound.", "°C": [200, 300, 400], "rev-vdW-DF2_zero_point_change_on_adsorbing_eV": 0.0, "free_energy_of_adsorption_at_10_Pa_eV": {"rev-vdW-DF2": [0.46, 0.72, 0.98], "r²SCAN+rVV10": [0.4, 0.66, 0.93], "optB88-vdW": [0.36, 0.62, 0.89]}, "log10_rate_constant_per_s": {"rev-vdW-DF2": [8.5, 9.9, 10.9], "r²SCAN+rVV10": [7.9, 9.4, 10.5], "optB88-vdW": [7.4, 9.0, 10.2], "range": [1.1, 0.9, 0.7]}, "unbound_at_this_structure_or_too_weakly_bound_for_a_rate_in": ["RPBE"]}, "in_rev-vdW-DF2": {"bonded": "I to 1 Rh (×2)", "bonds_to_the_slab_Å": {"I4–Rh(s)": [3.0], "I5–Rh(s)": [3.12]}, "own_bonds_Å": {"I1–Si2": 2.46, "Si2–H3": 1.49, "Si2–I4": 2.49, "Si2–I5": 2.49}, "bader_charge_e": 0.1, "bader_charges_e": {"I1": -0.42, "Si2": 1.82, "H3": -0.6, "I4": -0.34, "I5": -0.36}, "work_function_eV": {"clean": 4.84, "with_it": 4.35}, "d_band_centre_of_the_bonded_atoms_when_clean_eV": -2.07, "largest_move_of_a_slab_atom_Å": 0.12, "wavenumbers_cm-1": "14 23 26 31 39 48 67 70 109 242 335 359 614 662 2147", "structure_Å": "I1 0.00 0.00 3.38; Si2 -1.96 1.48 3.49; H3 -2.27 1.74 4.92; I4 -1.47 3.62 2.31; I5 -3.99 0.49 2.44; Rh(s) -0.35 3.10 -0.42; Rh(s) -4.53 1.57 -0.44"}, "doubts": ["Some of these results are doubtful; see the notes after them."], "notes_on_the_results": {"doubts": ["In DFT 4 of its 5 starts didn't stay whole, and the lowest of those became SiI3* + H*, so this minimum may be a high and short-lived one, whose energy is no guide to how strongly the face binds it."]}, "run_times": ["a search for a fragment's poses with the learned potential PET-MAD (101 atoms): 778 s on 16 vCPUs (Intel Xeon).", "relaxations with a learned potential, and not DFT (101 atoms): 19 s on one shared H100.", "rev-vdW-DF2 relaxation of a slab, 6 runs (96 to 101 atoms): 34 to 263 s each on 16 vCPUs (AMD EPYC).", "rev-vdW-DF2 single point on a slab, with a search for lower electronic states, 3 runs (96 to 101 atoms): 30 to 213 s each on 16 vCPUs (AMD EPYC).", "r²SCAN+rVV10 single point on a slab, with a search for lower electronic states, 2 runs (96 to 101 atoms): 138 to 139 s each on 16 vCPUs (AMD EPYC).", "optB88-vdW single point on a slab, with a search for lower electronic states, 2 runs (96 to 101 atoms): 26 to 32 s each on 16 vCPUs (AMD EPYC).", "RPBE single point on a slab, with a search for lower electronic states, 2 runs (96 to 101 atoms): 19 to 26 s each on 16 vCPUs (AMD EPYC).", "rev-vdW-DF2 force constants of an adsorbate by finite differences in the DFT code (101 atoms): 1,056 s on 16 vCPUs (Intel Xeon)."]}